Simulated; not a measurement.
{"formula": "Y2Co2B2CN", "space_group": "P4mm", "property": "magnetic ground state among collinear orders", "method": {"name": "r²SCAN", "program": "dft", "known_error": "On metals of V to Ni other than oxides and halides in our tests, it told rightly whether a magnet has a net moment or is an antiferromagnet in 82 of 96, made strong magnets' net moments 14% too large on average, and gave moments to 13 of 22 that have no magnetic order. Its competing phases and elements may have used any of our builds. Put on one zero, their energies agreed within 0.13 meV per atom in nine of ten, but about one magnetic run in fifty ended in another state."}, "notes": ["The moments are spins alone, and a site's is that within a sphere whose radius is about 0.4 of its atom's shortest bond.", "A label such as B1 counts that element's sites, in the structure's order.", "Plain r²SCAN's moments in the antiferromagnetic metals that we tested were about right where the measured ones are large, but 1 to 2 μB too high where those are about 2 μB or less. Plain r²SCAN also gives moments, small or large, to many metals that have no magnetic order."], "caution": "Some of these results are doubtful; see the notes after them.", "structure": {"cell": {"a": 3.502, "c": 7.563}, "sites": [["Y", "1a", 0, 0, 0], ["Y", "1b", 0.5, 0.5, 0.3305], ["Co", "2c", 0.5, 0, 0.6713], ["B", "1a", 0, 0, 0.5222], ["B", "1b", 0.5, 0.5, 0.8201], ["C", "1a", 0, 0, 0.3202], ["N", "1b", 0.5, 0.5, 0.0158]], "relaxed_in": "r²SCAN", "starting_structure": "a calculated one from the Open Quantum Materials Database"}, "values": {"magnetic_order": "antiferromagnetic", "kind_of_order_is_decided_in_this_method": true, "net_moment_μB_per_formula_unit": 0.0, "site_moments_μB": {"Co": [0.69, -0.69], "B1": [0.04, -0.04], "B2": [0.04, -0.04]}, "list_of_orders": [{"order": "the ground state's order (spins opposed in none of the Co–Co pairs at 2.48 Å, none at 3.50 Å and all at 7.56 Å)", "energy_meV_per_magnetic_atom": -10.0}, {"order": "parallel spins", "energy_meV_per_magnetic_atom": 0}, {"order": "spins opposed in half of the Co–Co pairs at 2.48 Å, all at 3.50 Å and all at 7.56 Å (0.4 μB on Co)", "energy_meV_per_magnetic_atom": 8.9}, {"order": "spins opposed in half of the Co–Co pairs at 2.48 Å, all at 3.50 Å and none at 7.56 Å (0.4 μB on Co)", "energy_meV_per_magnetic_atom": 13.0}]}, "ground_state": {"method": "r²SCAN", "program": "dft", "energy_above_hull_meV_per_atom": 35}, "notes_on_the_results": {"notes": ["By their coarse meshes of k-points, the list's energies can be several meV off.", "Spins are parallel out to 7.43 Å, and opposed in all of the Co–Co pairs at 7.56 Å and in none at 7.83 Å. The spins form alternating (001) layers, 7.6 Å apart.", "This is the lowest state found from nine collinear starts. The list's distances and energies, per Co, are from rougher runs with fewer k-points, on the structure relaxed from parallel spins. With the full k-points, and relaxed only where that promised a gain, this state lies 10.3 meV per Co below parallel spins. Relaxing this order promised next to no gain, so its structure is the one to which the parallel start relaxed. The list leaves out further states, from +13.4 up."]}}